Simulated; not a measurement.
{"formula": "SrZnB2O5", "space_group": "C2", "property": "effective masses", "method": {"name": "r²SCAN without spin–orbit coupling or phonons, as the bare bands' conductivity masses, averaged over each edge's carriers at 300 K", "program": "The DFT code and BoltzTraP2 26.3.1", "known_error": "We have no test on bands as narrow as its holes', whose masses depend strongly on the functional, and whose real carriers often hop as small polarons, while in our tests the electrons' masses of 12 semiconductors were 8% off HSE06's."}, "notes": ["A carrier's mass is the harmonic mean over directions.", "The distance to the next band is the least at one k-point, among the states within 0.1 eV of the edge.", "Coordinates of k are in the reciprocal axes of the conventional cell.", "The remaining notes are on the crystal's structure and ground state.", "The gap in r²SCAN is typically 20 to 30% too narrow, by our tests."], "structure": {"cell": {"a": 6.214, "b": 9.062, "c": 3.816, "beta": 98.05}, "sites": [["Sr", "2a", 0, 0, 0], ["Zn", "2b", 0, 0.4157, 0.5], ["B", "4c", 0.1789, 0.7046, 0.3702], ["O", "2b", 0, 0.7716, 0.5], ["O", "4c", 0.1991, 0.2922, 0.8123], ["O", "4c", 0.226, 0.5591, 0.4235]], "relaxed_in": "r²SCAN", "starting_structure": "a calculated one, made by putting other elements into a structure from the Materials Project or the Crystallography Open Database and relaxing it with the learned potential PET-OMat"}, "values": {"electron_mass_mₑ": 0.52, "electron_masses_by_direction_mₑ": {"at 21° from [101]": 0.44, "along b": 0.55, "at 6° from [10−1]": 0.58}, "electron_density_of_states_mass_mₑ": 0.51, "effective_density_of_conduction_states_at_300_K_per_cm3": 9.2e+18, "conduction_bottom_at": "Γ", "distance_to_the_next_conduction_band_eV": 1.9, "hole_mass_mₑ": 3.4, "hole_masses_by_direction_mₑ": {"along b": 2.1, "at 5° from [10−1]": 2.9, "at 22° from [101]": 22}, "hole_density_of_states_mass_mₑ": 7.0, "effective_density_of_valence_states_at_300_K_per_cm3": 4.7e+20, "valence_top_at": "near k = (0.68, 0, −0.31)", "distance_to_the_next_valence_band_eV": 0.49}, "ground_state": {"method": "r²SCAN", "program": "dft", "energy_above_hull_meV_per_atom": 23, "magnetic_order": "none"}, "run_times": {"this_property": ["r²SCAN single point with band energies, 3 runs (9 atoms, 96 k-points): from 8 s (bands at 1 k-point) to 20 s (bands at 144 k-points) on 4 vCPUs (AMD EPYC), summing to 43 s.", "r²SCAN single point with band energies, 3 runs (9 atoms, 96 k-points): from 10 s (bands at 285 k-points) to 16 s (bands at 320 k-points) on 16 vCPUs (AMD EPYC), summing to 36 s.", "BoltzTraP2, band interpolation and Boltzmann transport (9 atoms, 3 bands, 586 irreducible k-points): 8 s on 4 vCPUs (AMD EPYC).", "Together these used 13 vCPU-minutes."]}}